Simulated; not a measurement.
{"material": "amorphous Nb₀.₇Al₀.₃O₂.₂ on GaP", "family": "amorphous insulators on silicon, germanium and other cubic channels", "design": {"channel": "GaP", "host": "Nb", "guest": "Al", "share": 0.3, "nitrogen": 0}, "what": "one periodic stack of amorphous Nb₀.₇Al₀.₃O₂.₂ and GaP(001), with two interfaces", "formula": "Al12Ga48Nb28O100P40", "method": "A stack is periodic, with two abrupt interfaces on GaP(001), and has no native oxide, interlayer, hydrogen or fixed charge. Both of the channel's faces end in Ga. The insulator has just enough extra anions to take the electrons of the faces' cut bonds. The insulator was melted and quenched between the faces by the learned potential PET-MAD, with every mass set to 25 u, under restraints that keep the channel whole, its back bonds free of anions, the anions apart and the film unpolarised. Then r²SCAN relaxed it for up to about eight steps at one k-point, with the channel's inner planes held, and lined up the two sides by the potentials at their atoms. The insulator's edges are medians over 6 cells of the glass alone, which PET-MAD quenched and r²SCAN relaxed. They are from PBE0 with 1/ε∞ of exact exchange, in one snapshot of PET-MAD's zero-point and 300 K vibrations. The channel's edges are HSE06's at r²SCAN's lattice, with the valence edge raised as spin–orbit coupling raises r²SCAN's. The code is our DFT code, but for the channel's lattice and spin–orbit shift and the glass's ε∞, which are VASP's.", "check_against_measurements": {"summary": "This method failed its check, against internal photoemission from one group on 12 channels and photoemission from seven groups on silicon. Between channels, a change in the insulator's conduction edge over the channel's valence edge was 0.68 eV off (root mean square), where 0.5 was allowed and predicting no change gives 0.70. A change of insulator was 0.69 eV off for electrons, against 0.64, and 0.87 for holes, against 0.92. Without silica, both were about twice as far off as predicting no change. Against internal photoemission, the conduction edges of insulators other than silica lay 0.5 eV too low on silicon, on average, and 0.5 eV too high on germanium. Barriers for holes were 0.7 eV too high on average, and Al₂O₃'s and HfO₂'s on silicon 0.9 to 2.3 eV too high. Nine of the alloy channels weren't compared, SiGe among them. The channel's gap, which the barrier for electrons subtracts, is unchecked, as are the density, the permittivity and the bonds.", "properties": {}}, "caveats": ["The potential feels no long-range field, and it sets where the ions near the interface end up, and so the interface's dipole. Melting eight pairs again in r²SCAN moved their mean barriers by up to 0.7 eV, and the standard errors leave that out.", "A stack has a gap if r²SCAN gives it over 0.3 eV at its one k-point. The others are averaged in, and the mean is unsound if they are the majority.", "By our own rule, a cell is partly crystallised if its cations' strongest Bragg peak is over half a perfect crystal's. Glassy ones have 0.15 to 0.4 of it, and some lie between.", "The hybrid's gaps of these glasses can miss those of real films by about 2 eV either way. Silica's is 9.9 eV against a measured 8.9 (Afanas'ev and Stesmans, 2000)."], "this_stack": {"electron_barrier_ev": 0.186, "hole_barrier_ev": 3.375, "r2scan_gap_at_one_k_point_ev": 1.264}, "mean_of_all_stacks": {"electron_barrier_ev": 0.518, "hole_barrier_ev": 3.042, "percent_with_a_gap": 100.0}, "partly_crystallised": false, "strongest_bragg_peak_of_the_cations": 0.296, "mean_atom_of_the_channel_faces": {"bonds_to_insulator_anions": 2.062, "bonds_to_insulator_cations": 0.062, "bonds_along_the_face": 0.0, "share_with_under_four_bonds": 0.0}, "largest_force_left_ev_angstrom": 0.528, "quench_ps": 14.1, "structure_from_learned_potential": {"lattice_angstrom": [[10.9, 0.0, 0.0], [0.0, 10.9, 0.0], [0.0, 0.0, 35.788]], "sites_fractional": [["Ga", 0.9531, 0.9704, 0.3837], ["Ga", 0.2572, 0.2581, 0.3727], ["Ga", 0.9801, 0.4954, 0.3752], ["Ga", 0.267, 0.7764, 0.3803], ["Ga", 0.4884, 0.9953, 0.3769], ["Ga", 0.7844, 0.2749, 0.3842], ["Ga", 0.4775, 0.4867, 0.3865], ["Ga", 0.7405, 0.7523, 0.3862], ["P", 0.1239, 0.3817, 0.3399], ["P", 0.375, 0.1243, 0.3385], ["P", 0.1166, 0.8786, 0.346], ["P", 0.3741, 0.6256, 0.3458], ["P", 0.6237, 0.3758, 0.3488], ["P", 0.8711, 0.124, 0.3438], ["P", 0.6226, 0.8729, 0.343], ["P", 0.8603, 0.6303, 0.3422], ["Ga", 0.9991, 0.2463, 0.3051], ["Ga", 0.2431, 0.9971, 0.3046], ["Ga", 0.9971, 0.7481, 0.3062], ["Ga", 0.2516, 0.5039, 0.3042], ["Ga", 0.5057, 0.2536, 0.3053], ["Ga", 0.7472, 0.0001, 0.3054], ["Ga", 0.5004, 0.7488, 0.3054], ["Ga", 0.7443, 0.4988, 0.306], ["P", 0.125, 0.125, 0.2665], ["P", 0.375, 0.375, 0.2665], ["P", 0.125, 0.625, 0.2665], ["P", 0.375, 0.875, 0.2665], ["P", 0.625, 0.125, 0.2665], ["P", 0.875, 0.375, 0.2665], ["P", 0.625, 0.625, 0.2665], ["P", 0.875, 0.875, 0.2665], ["Ga", 0.0, 0.0, 0.2284], ["Ga", 0.25, 0.25, 0.2284], ["Ga", 0.0, 0.5, 0.2284], ["Ga", 0.25, 0.75, 0.2284], ["Ga", 0.5, 0.0, 0.2284], ["Ga", 0.75, 0.25, 0.2284], ["Ga", 0.5, 0.5, 0.2284], ["Ga", 0.75, 0.75, 0.2284], ["P", 0.125, 0.375, 0.1904], ["P", 0.375, 0.125, 0.1904], ["P", 0.125, 0.875, 0.1904], ["P", 0.375, 0.625, 0.1904], ["P", 0.625, 0.375, 0.1904], ["P", 0.875, 0.125, 0.1904], ["P", 0.625, 0.875, 0.1904], ["P", 0.875, 0.625, 0.1904], ["Ga", 0.0, 0.25, 0.1523], ["Ga", 0.25, 0.0, 0.1523], ["Ga", 0.0, 0.75, 0.1523], ["Ga", 0.25, 0.5, 0.1523], ["Ga", 0.5, 0.25, 0.1523], ["Ga", 0.75, 0.0, 0.1523], ["Ga", 0.5, 0.75, 0.1523], ["Ga", 0.75, 0.5, 0.1523], ["P", 0.125, 0.125, 0.1142], ["P", 0.375, 0.375, 0.1142], ["P", 0.125, 0.625, 0.1142], ["P", 0.375, 0.875, 0.1142], ["P", 0.625, 0.125, 0.1142], ["P", 0.875, 0.375, 0.1142], ["P", 0.625, 0.625, 0.1142], ["P", 0.875, 0.875, 0.1142], ["Ga", 0.9982, 0.0035, 0.0769], ["Ga", 0.2479, 0.2507, 0.075], ["Ga", 0.9968, 0.5047, 0.0761], ["Ga", 0.2463, 0.7564, 0.0787], ["Ga", 0.5017, 0.0025, 0.0729], ["Ga", 0.7507, 0.2456, 0.0754], ["Ga", 0.5037, 0.4986, 0.0783], ["Ga", 0.751, 0.7495, 0.0735], ["P", 0.1214, 0.382, 0.0387], ["P", 0.3707, 0.1289, 0.0337], ["P", 0.1358, 0.892, 0.0415], ["P", 0.3769, 0.6298, 0.0452], ["P", 0.6269, 0.3783, 0.0397], ["P", 0.8801, 0.124, 0.0362], ["P", 0.6302, 0.8727, 0.0315], ["P", 0.8795, 0.6276, 0.0338], ["Ga", 0.9794, 0.2801, 0.9998], ["Ga", 0.2613, 0.9933, 0.9907], ["Ga", 0.0391, 0.7484, 0.0054], ["Ga", 0.2485, 0.5181, 0.0067], ["Ga", 0.4769, 0.2848, 0.0021], ["Ga", 0.7815, 0.9836, 0.9954], ["Ga", 0.4705, 0.7578, 0.0021], ["Ga", 0.7631, 0.4802, 0.9982], ["O", 0.2919, 0.0963, 0.9478], ["O", 0.1973, 0.2109, 0.805], ["O", 0.378, 0.4324, 0.5121], ["O", 0.5218, 0.0662, 0.9086], ["O", 0.8084, 0.6156, 0.5474], ["O", 0.577, 0.585, 0.6783], ["O", 0.2519, 0.3655, 0.9106], ["Al", 0.552, 0.6477, 0.4584], ["O", 0.4878, 0.0722, 0.6897], ["O", 0.3787, 0.3662, 0.6686], ["O", 0.4981, 0.0114, 0.4769], ["O", 0.4595, 0.118, 0.8297], ["Al", 0.3424, 0.8609, 0.4507], ["O", 0.8942, 0.9269, 0.8852], ["O", 0.4577, 0.7751, 0.4742], ["O", 0.1692, 0.1598, 0.4042], ["Al", 0.0214, 0.9216, 0.7077], ["O", 0.2193, 0.9653, 0.4643], ["O", 0.0642, 0.0468, 0.9122], ["O", 0.2834, 0.1305, 0.8787], ["O", 0.506, 0.0117, 0.6196], ["Nb", 0.1627, 0.5829, 0.6109], ["Nb", 0.2312, 0.2905, 0.6503], ["Nb", 0.131, 0.0047, 0.6246], ["O", 0.2806, 0.9691, 0.6433], ["O", 0.5325, 0.2961, 0.4742], ["Nb", 0.5636, 0.0131, 0.805], ["O", 0.5598, 0.2769, 0.5538], ["Nb", 0.3759, 0.7992, 0.8153], ["O", 0.0399, 0.0616, 0.7331], ["Al", 0.5541, 0.3041, 0.756], ["O", 0.6606, 0.8169, 0.5252], ["O", 0.5238, 0.1458, 0.76], ["O", 0.1435, 0.4197, 0.6319], ["O", 0.1426, 0.4461, 0.8409], ["O", 0.7441, 0.0774, 0.4851], ["O", 0.4708, 0.4951, 0.8965], ["Nb", 0.4956, 0.4979, 0.9456], ["Nb", 0.5038, 0.1617, 0.5968], ["Nb", 0.2563, 0.7497, 0.9367], ["O", 0.9793, 0.0426, 0.4303], ["Al", 0.3824, 0.7281, 0.5983], ["Nb", 0.5099, 0.9064, 0.5221], ["Al", 0.875, 0.1279, 0.4592], ["O", 0.0321, 0.318, 0.7712], ["O", 0.4571, 0.4376, 0.75], ["O", 0.9728, 0.1258, 0.8247], ["O", 0.6646, 0.9441, 0.7614], ["Al", 0.4379, 0.9413, 0.6596], ["O", 0.6322, 0.8471, 0.6801], ["Nb", 0.3041, 0.4925, 0.8645], ["Nb", 0.6381, 0.177, 0.9218], ["O", 0.3248, 0.9155, 0.5272], ["Al", 0.3254, 0.201, 0.836], ["O", 0.6436, 0.6783, 0.4201], ["O", 0.0647, 0.5958, 0.4087], ["O", 0.3335, 0.5788, 0.6083], ["O", 0.7085, 0.1079, 0.8226], ["O", 0.8618, 0.3689, 0.9773], ["Nb", 0.4643, 0.4754, 0.6996], ["Nb", 0.1776, 0.2205, 0.9197], ["Al", 0.5926, 0.7207, 0.6523], ["O", 0.2622, 0.6121, 0.9074], ["O", 0.3779, 0.4216, 0.9829], ["O", 0.165, 0.7171, 0.5037], ["O", 0.426, 0.9356, 0.776], ["O", 0.2546, 0.8778, 0.8333], ["Nb", 0.1763, 0.8496, 0.5403], ["O", 0.3581, 0.6297, 0.8374], ["Nb", 0.9983, 0.8883, 0.9277], ["O", 0.5899, 0.3207, 0.7073], ["O", 0.6682, 0.7096, 0.6083], ["O", 0.6543, 0.5321, 0.9606], ["Nb", 0.7172, 0.2738, 0.8365], ["O", 0.2288, 0.7638, 0.5824], ["Nb", 0.965, 0.6537, 0.5304], ["O", 0.2847, 0.1109, 0.7412], ["O", 0.62, 0.2971, 0.8789], ["Nb", 0.0459, 0.3134, 0.8233], ["Nb", 0.1298, 0.6181, 0.455], ["Al", 0.6054, 0.1861, 0.6806], ["O", 0.8746, 0.3511, 0.8351], ["O", 0.5315, 0.8705, 0.8343], ["O", 0.6064, 0.5675, 0.5003], ["O", 0.0117, 0.1777, 0.4824], ["O", 0.3302, 0.5969, 0.699], ["O", 0.1654, 0.6498, 0.9822], ["Nb", 0.6063, 0.138, 0.4591], ["Nb", 0.1396, 0.1122, 0.4526], ["O", 0.8546, 0.8563, 0.403], ["O", 0.3471, 0.2183, 0.6111], ["O", 0.4644, 0.5219, 0.4379], ["O", 0.4326, 0.6584, 0.958], ["O", 0.3642, 0.3514, 0.4036], ["O", 0.9858, 0.8179, 0.5368], ["Nb", 0.3604, 0.3714, 0.4589], ["O", 0.9741, 0.5969, 0.4807], ["O", 0.0565, 0.2449, 0.8795], ["O", 0.7359, 0.1003, 0.6941], ["O", 0.6439, 0.3407, 0.7952], ["O", 0.215, 0.4739, 0.4605], ["O", 0.1663, 0.2727, 0.6996], ["O", 0.5503, 0.2917, 0.9534], ["O", 0.8002, 0.1708, 0.8908], ["O", 0.3829, 0.8837, 0.7064], ["O", 0.0617, 0.5726, 0.5657], ["Nb", 0.5375, 0.421, 0.5269], ["O", 0.2757, 0.2285, 0.4677], ["O", 0.8962, 0.8708, 0.9718], ["O", 0.5601, 0.5214, 0.5689], ["O", 0.3171, 0.7182, 0.7686], ["O", 0.3694, 0.3563, 0.8416], ["O", 0.875, 0.8713, 0.7179], ["O", 0.6027, 0.2304, 0.6328], ["O", 0.1138, 0.1712, 0.6311], ["Al", 0.4245, 0.0362, 0.7355], ["O", 0.8984, 0.3809, 0.4], ["Nb", 0.9417, 0.0936, 0.8733], ["O", 0.7195, 0.0823, 0.9578], ["Nb", 0.2851, 0.7492, 0.7201], ["Al", 0.3637, 0.0263, 0.9076], ["O", 0.5347, 0.0371, 0.5515], ["O", 0.1119, 0.6817, 0.6453], ["O", 0.1433, 0.8924, 0.9617], ["Nb", 0.6445, 0.675, 0.5583], ["O", 0.7632, 0.2084, 0.4316], ["O", 0.4757, 0.7589, 0.5598], ["O", 0.1282, 0.8084, 0.7192], ["O", 0.0776, 0.7506, 0.9131], ["O", 0.3303, 0.8683, 0.9069], ["O", 0.3591, 0.8586, 0.9804], ["O", 0.561, 0.1005, 0.4107], ["O", 0.1145, 0.9812, 0.572], ["O", 0.2401, 0.7407, 0.4322], ["Nb", 0.7253, 0.9433, 0.7134], ["O", 0.0866, 0.2354, 0.9629], ["Nb", 0.139, 0.1889, 0.7468], ["O", 0.3793, 0.894, 0.4027], ["O", 0.0213, 0.9454, 0.6589], ["O", 0.4463, 0.7831, 0.6396]]}, "structure_after_r2scan": {"lattice_angstrom": [[10.9, 0.0, 0.0], [0.0, 10.9, 0.0], [0.0, 0.0, 35.788]], "sites_fractional": [["Ga", 0.9517, 0.9642, 0.3858], ["Ga", 0.2482, 0.2419, 0.3745], ["Ga", 0.9882, 0.4941, 0.3774], ["Ga", 0.2739, 0.7778, 0.3849], ["Ga", 0.4858, 0.9908, 0.375], ["Ga", 0.7878, 0.2771, 0.3844], ["Ga", 0.5254, 0.5247, 0.385], ["Ga", 0.7472, 0.743, 0.3804], ["P", 0.1261, 0.3772, 0.3415], ["P", 0.3713, 0.1206, 0.338], ["P", 0.119, 0.875, 0.3488], ["P", 0.3777, 0.629, 0.3473], ["P", 0.6279, 0.3751, 0.3481], ["P", 0.8733, 0.122, 0.3451], ["P", 0.6231, 0.8708, 0.3421], ["P", 0.8703, 0.6237, 0.3407], ["Ga", 0.9989, 0.246, 0.3053], ["Ga", 0.2404, 0.9933, 0.3046], ["Ga", 0.0016, 0.7499, 0.3059], ["Ga", 0.2532, 0.503, 0.3054], ["Ga", 0.5038, 0.2533, 0.3054], ["Ga", 0.7489, 0.0015, 0.3053], ["Ga", 0.4982, 0.7486, 0.3046], ["Ga", 0.7461, 0.4962, 0.3049], ["P", 0.125, 0.125, 0.2665], ["P", 0.375, 0.375, 0.2665], ["P", 0.125, 0.625, 0.2665], ["P", 0.375, 0.875, 0.2665], ["P", 0.625, 0.125, 0.2665], ["P", 0.875, 0.375, 0.2665], ["P", 0.625, 0.625, 0.2665], ["P", 0.875, 0.875, 0.2665], ["Ga", 0.0, 0.0, 0.2284], ["Ga", 0.25, 0.25, 0.2284], ["Ga", 0.0, 0.5, 0.2284], ["Ga", 0.25, 0.75, 0.2284], ["Ga", 0.5, 0.0, 0.2284], ["Ga", 0.75, 0.25, 0.2284], ["Ga", 0.5, 0.5, 0.2284], ["Ga", 0.75, 0.75, 0.2284], ["P", 0.125, 0.375, 0.1904], ["P", 0.375, 0.125, 0.1904], ["P", 0.125, 0.875, 0.1904], ["P", 0.375, 0.625, 0.1904], ["P", 0.625, 0.375, 0.1904], ["P", 0.875, 0.125, 0.1904], ["P", 0.625, 0.875, 0.1904], ["P", 0.875, 0.625, 0.1904], ["Ga", 0.0, 0.25, 0.1523], ["Ga", 0.25, 0.0, 0.1523], ["Ga", 0.0, 0.75, 0.1523], ["Ga", 0.25, 0.5, 0.1523], ["Ga", 0.5, 0.25, 0.1523], ["Ga", 0.75, 0.0, 0.1523], ["Ga", 0.5, 0.75, 0.1523], ["Ga", 0.75, 0.5, 0.1523], ["P", 0.125, 0.125, 0.1142], ["P", 0.375, 0.375, 0.1142], ["P", 0.125, 0.625, 0.1142], ["P", 0.375, 0.875, 0.1142], ["P", 0.625, 0.125, 0.1142], ["P", 0.875, 0.375, 0.1142], ["P", 0.625, 0.625, 0.1142], ["P", 0.875, 0.875, 0.1142], ["Ga", 0.9973, 0.0032, 0.0771], ["Ga", 0.2515, 0.2464, 0.075], ["Ga", 0.9974, 0.5034, 0.0753], ["Ga", 0.252, 0.7507, 0.0793], ["Ga", 0.5024, 0.9999, 0.0727], ["Ga", 0.7518, 0.2441, 0.0751], ["Ga", 0.5072, 0.4948, 0.0782], ["Ga", 0.7527, 0.7487, 0.0724], ["P", 0.1216, 0.374, 0.039], ["P", 0.3715, 0.1226, 0.0333], ["P", 0.1364, 0.8855, 0.0436], ["P", 0.3791, 0.6233, 0.0448], ["P", 0.6286, 0.3752, 0.0385], ["P", 0.8784, 0.1197, 0.0357], ["P", 0.6252, 0.8681, 0.0308], ["P", 0.8842, 0.6281, 0.0318], ["Ga", 0.9778, 0.2749, 0.9995], ["Ga", 0.2518, 0.9756, 0.9932], ["Ga", 0.0574, 0.74, 0.004], ["Ga", 0.2545, 0.5035, 0.0074], ["Ga", 0.4797, 0.2763, 0.001], ["Ga", 0.7733, 0.9822, 0.9947], ["Ga", 0.4658, 0.7489, 0.9997], ["Ga", 0.7643, 0.4792, 0.9967], ["O", 0.2759, 0.075, 0.9504], ["O", 0.2041, 0.1795, 0.8137], ["O", 0.3957, 0.4265, 0.5122], ["O", 0.5144, 0.0471, 0.9123], ["O", 0.8321, 0.6166, 0.5472], ["O", 0.5733, 0.5569, 0.6744], ["O", 0.2421, 0.3433, 0.9083], ["Al", 0.5781, 0.6149, 0.455], ["O", 0.4885, 0.0468, 0.6867], ["O", 0.3848, 0.3319, 0.6615], ["O", 0.4986, 0.9864, 0.4685], ["O", 0.4593, 0.0793, 0.8291], ["Al", 0.3886, 0.852, 0.4551], ["O", 0.8963, 0.8952, 0.8816], ["O", 0.5131, 0.7542, 0.4688], ["O", 0.1611, 0.1469, 0.4074], ["Al", 0.0134, 0.891, 0.6884], ["O", 0.1785, 0.9721, 0.4768], ["O", 0.0526, 0.0227, 0.9139], ["O", 0.2864, 0.1076, 0.8824], ["O", 0.516, 0.9875, 0.6141], ["Nb", 0.1826, 0.5717, 0.6089], ["Nb", 0.2421, 0.261, 0.6369], ["Nb", 0.1634, 0.9672, 0.6107], ["O", 0.2957, 0.9625, 0.6403], ["O", 0.5257, 0.2791, 0.472], ["Nb", 0.5567, 0.9803, 0.7998], ["O", 0.5805, 0.2601, 0.55], ["Nb", 0.3671, 0.762, 0.8056], ["O", 0.0251, 0.0384, 0.7095], ["Al", 0.5464, 0.2745, 0.753], ["O", 0.6971, 0.8012, 0.5235], ["O", 0.5098, 0.1173, 0.7573], ["O", 0.166, 0.3995, 0.6185], ["O", 0.1443, 0.4103, 0.838], ["O", 0.7317, 0.0574, 0.4821], ["O", 0.4651, 0.4792, 0.8953], ["Nb", 0.496, 0.4852, 0.9444], ["Nb", 0.5228, 0.1375, 0.5909], ["Nb", 0.2458, 0.7237, 0.9345], ["O", 0.969, 0.0379, 0.4326], ["Al", 0.3848, 0.7413, 0.5875], ["Nb", 0.5498, 0.8842, 0.5158], ["Al", 0.8614, 0.1213, 0.4593], ["O", 0.0468, 0.2599, 0.7652], ["O", 0.4467, 0.403, 0.7456], ["O", 0.9799, 0.0821, 0.823], ["O", 0.6692, 0.9179, 0.7555], ["Al", 0.4513, 0.9142, 0.6557], ["O", 0.6087, 0.8298, 0.6752], ["Nb", 0.3014, 0.4662, 0.8618], ["Nb", 0.6314, 0.1638, 0.9198], ["O", 0.3582, 0.8713, 0.5087], ["Al", 0.3371, 0.1731, 0.8406], ["O", 0.6442, 0.6365, 0.4087], ["O", 0.08, 0.6012, 0.4084], ["O", 0.3317, 0.5885, 0.5868], ["O", 0.7029, 0.0747, 0.8167], ["O", 0.8639, 0.367, 0.977], ["Nb", 0.4609, 0.443, 0.6952], ["Nb", 0.1682, 0.1992, 0.9192], ["Al", 0.5841, 0.6935, 0.6492], ["O", 0.2583, 0.5929, 0.9028], ["O", 0.3792, 0.4107, 0.9824], ["O", 0.1673, 0.7066, 0.508], ["O", 0.4218, 0.9065, 0.7689], ["O", 0.2521, 0.8415, 0.8263], ["Nb", 0.1883, 0.8828, 0.5245], ["O", 0.3489, 0.5956, 0.8302], ["Nb", 0.9849, 0.8645, 0.9273], ["O", 0.5903, 0.2917, 0.7049], ["O", 0.6819, 0.6931, 0.6092], ["O", 0.6537, 0.5248, 0.9584], ["Nb", 0.7161, 0.2394, 0.832], ["O", 0.2486, 0.8242, 0.5775], ["Nb", 0.9857, 0.6755, 0.5292], ["O", 0.2665, 0.0847, 0.7359], ["O", 0.6211, 0.2735, 0.8754], ["Nb", 0.0607, 0.2668, 0.8203], ["Nb", 0.1405, 0.6215, 0.4556], ["Al", 0.6041, 0.162, 0.6768], ["O", 0.8753, 0.3017, 0.8282], ["O", 0.5253, 0.83, 0.8249], ["O", 0.637, 0.5335, 0.4942], ["O", 0.9879, 0.1923, 0.4821], ["O", 0.3313, 0.5579, 0.695], ["O", 0.173, 0.6305, 0.9819], ["Nb", 0.6, 0.1281, 0.4546], ["Nb", 0.1222, 0.1242, 0.4572], ["O", 0.8476, 0.8486, 0.4035], ["O", 0.3635, 0.196, 0.6002], ["O", 0.4717, 0.5062, 0.4354], ["O", 0.4257, 0.6437, 0.9565], ["O", 0.3509, 0.3241, 0.4075], ["O", 0.9981, 0.8411, 0.5311], ["Nb", 0.3604, 0.3621, 0.4571], ["O", 0.9826, 0.6073, 0.4802], ["O", 0.0491, 0.2161, 0.8777], ["O", 0.7354, 0.0764, 0.6891], ["O", 0.6393, 0.309, 0.7915], ["O", 0.2233, 0.4777, 0.4618], ["O", 0.1646, 0.2553, 0.686], ["O", 0.5459, 0.2847, 0.9509], ["O", 0.7893, 0.1341, 0.8863], ["O", 0.371, 0.8552, 0.6997], ["O", 0.0636, 0.6111, 0.5726], ["Nb", 0.5543, 0.4052, 0.5237], ["O", 0.2585, 0.2307, 0.4725], ["O", 0.8727, 0.8707, 0.9677], ["O", 0.5836, 0.5099, 0.5656], ["O", 0.2979, 0.6985, 0.7574], ["O", 0.3783, 0.3293, 0.8428], ["O", 0.8657, 0.8426, 0.6998], ["O", 0.6103, 0.2066, 0.6293], ["O", 0.1328, 0.1377, 0.6207], ["Al", 0.4108, 0.012, 0.7308], ["O", 0.898, 0.3848, 0.4025], ["Nb", 0.938, 0.063, 0.8713], ["O", 0.7156, 0.0885, 0.9586], ["Nb", 0.2679, 0.7212, 0.7075], ["Al", 0.3573, 0.0033, 0.9127], ["O", 0.5501, 0.0197, 0.5447], ["O", 0.1844, 0.669, 0.6486], ["O", 0.1251, 0.8598, 0.965], ["Nb", 0.6692, 0.6601, 0.5595], ["O", 0.7552, 0.2062, 0.4316], ["O", 0.5038, 0.7551, 0.5546], ["O", 0.1146, 0.7899, 0.7096], ["O", 0.0668, 0.7222, 0.915], ["O", 0.3134, 0.8499, 0.9066], ["O", 0.3546, 0.85, 0.9786], ["O", 0.5582, 0.1049, 0.4058], ["O", 0.1477, 0.0123, 0.5559], ["O", 0.2604, 0.7463, 0.4386], ["Nb", 0.7188, 0.9194, 0.7068], ["O", 0.0782, 0.2233, 0.9618], ["Nb", 0.1219, 0.1612, 0.7279], ["O", 0.3866, 0.8939, 0.4056], ["O", 0.0396, 0.9011, 0.6393], ["O", 0.4445, 0.7584, 0.6324]]}, "definitions": "The barrier for holes is the channel's valence edge less the insulator's, and that for electrons is the insulator's conduction edge less the channel's. By our own rule, the glass's valence edge passes over one filled level for every 20 anions, which in oxides usually puts it 0.2 to 0.7 eV under the highest, and with nitrogen can put it further. Its conduction edge passes over up to as many empty levels that are spread over fewer than ten atoms.", "run_times": ["r²SCAN and HSE06 on the channel's crystal in our DFT code (8 atoms): 15 s on 16 vCPUs (AMD EPYC).", "melt, quench and vibrations of the glass with PET-MAD, 6 runs (96 atoms): 1,932 to 2,363 s each on 4 vCPUs (AMD EPYC).", "r²SCAN relaxation of the glass in our DFT code, 6 runs (96 atoms): 235 to 810 s each on 16 vCPUs (AMD EPYC, Intel Xeon).", "levels of the glass in our DFT code, once with HSE06 and twice with dielectric-dependent PBE0, 6 runs (96 atoms): 204 to 432 s each on 16 vCPUs (AMD EPYC, Intel Xeon).", "melt and quench of the insulator on the channel with PET-MAD, 10 runs (228 atoms): 553 to 1,357 s each on 16 vCPUs (AMD EPYC, Intel Xeon).", "r²SCAN relaxation of the stack in our DFT code, 10 runs (228 atoms): 189 to 453 s each on 16 vCPUs (AMD EPYC, Intel Xeon)."]}